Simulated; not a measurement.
{"formula": "GdRu2Ge2", "space_group": "I4/mmm", "property": "surface energy and work function", "of": {"face": "(1 0 3)", "termination": "Ru, with Ge at 0.38 Å beneath it as cut"}, "method": {"name": "r²SCAN on a slab", "program": "dft", "known_error": "In our r²SCAN tests on four faces of Fe and Ni, work functions were 0.25 to 1.0 eV too low, and Fe's mean surface energy matched measurement; other magnets' are untested."}, "notes": ["The slab was started in the crystal's magnetic order, and no other was tried at the face.", "The surface stress is rough: in our test on one face of a metal, it went from 0.8 to 1.9 N/m with the mesh and the thickness.", "The moments are sizes, for each element's outermost atoms, however deep those lie. Each is within a sphere whose radius is about 0.4 of its atom's shortest bond, so a change in that bond at the face changes the value by that alone.", "The slab is bare and stoichiometric. A learned potential (PET-OMat, with Tb for Gd) chose its cut and starting positions, from which r²SCAN relaxed it. A reconstruction may have been missed, and no other thickness was tried.", "The remaining notes are on the crystal's structure and ground state.", "r²SCAN can choose the wrong magnetic order in a metal."], "caution": "The crystal's structure or ground state is in some doubt; see the notes after the results.", "structure": {"cell": {"a": 4.251, "c": 9.854}, "sites": [["Gd", "2a", 0, 0, 0], ["Ru", "4d", 0, 0.5, 0.25], ["Ge", "4e", 0, 0, 0.3682]], "relaxed_in": "r²SCAN", "starting_structure": "a calculated one from the Open Quantum Materials Database", "slab": {"atoms": 20, "thickness_A": 10.4, "surface_cell": {"a": 4.25, "b": 8.33, "gamma": 104.8}}}, "values": {"surface_energy_J_per_m2": 1.51, "work_function_eV": 4.2, "tensile_surface_stress_averaged_over_directions_N_per_m": 0.8, "outer_atoms_move_out_from_slab_middle_A": {"Ru": -0.15}, "moment_within_spheres_of_topmost_atoms_μB": {"Gd": 7.07}, "their_moment_within_spheres_in_the_crystal_μB": {"Gd": 7.11}}, "ground_state": {"method": "r²SCAN", "program": "dft", "energy_above_hull_meV_per_atom": 0, "magnetic_order": "ferromagnetic", "kind_of_order_is_decided_in_this_method": false}, "notes_on_the_results": {"notes": ["The cut breaks 17.5 Gd–Ru (3.25 Å), 11.7 Gd–Ge (3.27 Å), 5.8 Ru–Ge (2.42 Å), 5.8 Ru–Ru (3.01 Å) and 2.9 Ge–Ge (2.60 Å) bonds per nm², for the two new faces together.", "The remaining notes are on the crystal's structure and ground state.", "The magnetic order is undecided, since the lowest states are too close to rank with confidence."]}, "run_times": {"this_property": ["The learned potential PET-OMat, first guess at the structure, which DFT may not use (5 atoms): 8 s on 4 vCPUs (AMD EPYC).", "The learned potential PET-OMat, screening and relaxations of candidate slabs, 3 runs (at most 96 atoms): from 30 s (1 face) to 2.2 min (12 faces) on 16 vCPUs, summing to 3.5 min.", "r²SCAN relaxation in a fixed cell, 5 runs (spin-polarised, cell with vacuum): from 36 s (15 atoms, 81 k-points, 5 steps) to 4.7 min (30 atoms, 36 k-points, 5 steps) on 16 vCPUs (Intel Xeon), summing to 8.9 min.", "r²SCAN single point, 9 runs (spin-polarised): from 23 s (5 atoms, 2,366 k-points) to 6.0 min (30 atoms, 78 k-points, cell with vacuum) on 16 vCPUs (Intel Xeon), summing to 17 min.", "r²SCAN single point (5 atoms, 2,275 k-points, spin-polarised): 2.1 min on 4 vCPUs (Intel Xeon).", "Together these used 8.0 vCPU-hours.", "These runs were for 5 cuts of its faces together."]}}